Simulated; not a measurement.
{"material": "Fm-3m ThSe(100) on P-6m2 WN(10-10)", "family": "joints between two conductors", "design": {"substrate": "WN", "film": "ThSe", "fit": 1}, "method": "One abrupt interface between two stoichiometric slabs in vacuum, at 0 K, with the film strained to the substrate. Indices are on the axes of each space group's standard setting. Each crystal was relaxed beforehand in r²SCAN+rVV10 in VASP. The learned potential PET-MAD ranked its faces and endings, and with D3 chose the arrangement, and but for magnetic metals and some other magnets set the film's thinning and inner displacements and each slab's far face, which DFT holds as they are. r²SCAN+rVV10 in our DFT code (PAW, 480 eV, dipole correction) relaxed up to 6 Å on each side of the interface, and the same atoms of each slab alone, for up to three pairs of endings. The values are those of the pair with the highest work of separation less the cost of its two cuts, which is the potential's less what the bare slabs gain in DFT.", "check_against_measurements": {"summary": "The works were compared with published values for 30 pairs. The 6 pairs of solid elements, whose values rest on estimated surface energies, were 0.27 J/m² off (root mean square), but the 24 of a metal on a carbide, nitride or boride, mostly measured as liquid drops and then raised by 28% (the median by which the solid metals' calculated surface energies exceed their liquids' measured surface tensions), were 1.3 J/m² too high on average, and their differences hardly beat predicting none (1.15 against 1.26 J/m²). The work functions of 41 faces, nearly all of elements, were 0.31 eV off, and 0.11 eV too low on average. Works between other compounds, and the distance, are unchecked. About a fifth of the library was added after this comparison: most of its magnets, ordered alloys and semimetals, every crystal of over 24 atoms, and those with Pr, Nd or a noble gas.", "properties": {"work of separation": {"bar": "missed, with an error in a change of 1.18 J/m², against a bar of 0.45 and 1.44 for predicting no change", "least_change_taken_as_resolved": "1.45 J/m²"}, "contact potential": {"bar": "missed, with an error in a change of 0.41 eV, against a bar of 0.30 and 0.82 for predicting no change", "least_change_taken_as_resolved": "0.45 eV"}}}, "warnings": ["Nothing tests how far the two crystals would react in time, or whether this interface could be grown. Other faces, endings or oxygen contents can give very different values."], "caution": "Some of these results are doubtful; see the notes after them.", "substrate": {"formula": "WN", "space_group": "P-6m2", "lattice_lengths_A": [2.845, 2.845, 2.888], "face": "(10-10)", "cells_in_the_ending": 1, "outer_planes_before_relaxing": "N, W at 0.8 Å, N at 2.5 Å", "on_the_relaxed_bare_face": "each element's outermost atom lies at a depth of 0.0 Å for N and 0.7 Å for W", "bare_work_function_eV": 5.09}, "film": {"formula": "ThSe", "space_group": "Fm-3m", "lattice_lengths_A": [5.926, 5.926, 5.926], "face": "(100)", "cells_in_the_ending": 1, "outer_planes_before_relaxing": "ThSe, ThSe at 3.0 Å", "on_the_relaxed_bare_face": "each element's outermost atom lies at a depth of 0.0 Å for Se and 0.7 Å for Th", "note": "The lattice lengths are the unstrained crystal's, and the bare levels the strained film's.", "bare_work_function_eV": 2.87}, "fit": "1 cell of ThSe(100) on 2 of WN(10-10), with [01-1] along [1-21-3], in 16.4 Å² and 28 atoms; the film is strained by −2.5% and −4.0% in the plane and +1.5% along its normal", "values": {"work_of_separation_J_per_m2": 2.12, "shortest_distance_across_A": 2.43, "contact_potential_eV": -2.21}, "standard_errors": {}, "definitions": {"work_of_separation_J_per_m2": "The energy to part the interface into two relaxed slabs, with the film still strained.", "shortest_distance_across_A": "The shortest distance between an atom of the substrate and one of the film.", "contact_potential_eV": "The film's work function less the substrate's, on the bare faces that join."}, "search": ["the learned potential PET-MAD, with D3's dispersion, relaxed 32 placings, and has a work of separation of 2.02 J/m² for this one", "WN ends, before relaxing and in one cell of its face, in N, W at 0.8 Å, N at 2.5 Å", "ThSe ends, before relaxing and in one cell of its face, in ThSe, ThSe at 3.0 Å"], "other_endings": [], "bonding": "shortest distance across 2.43 Å (Th–N, the film's atom first); contacts within 1.17 times their covalent radii and 0.7 Å of both atoms' shortest: Th–N 12.2 per nm² at 2.43–2.44 Å", "structure": {"cell_A": [[2.845, 2.888, 0.0], [-2.845, 2.888, 0.0], [0.0, 0.0, 36.0]], "symbols": "W N W N W N W N W N W N W N W N W N W N Th Se Th Se Th Se Th Se", "substrate_atoms": 20, "positions_from_the_learned_potential_A": [[0.0, 5.77, 6.55], [-1.42, 4.33, 7.26], [-1.42, 2.89, 8.91], [-0.0, 4.33, 9.76], [-2.84, 2.89, 11.39], [1.42, 1.44, 12.21], [-1.43, 2.89, 13.84], [-0.0, 4.33, 14.65], [-2.83, 2.88, 16.29], [1.42, 1.5, 17.1], [0.0, 2.89, 6.55], [1.42, 4.33, 7.26], [1.42, 2.89, 8.91], [-0.0, 1.45, 9.76], [0.0, 2.89, 11.39], [1.42, 4.33, 12.21], [1.42, 2.89, 13.86], [-0.0, 1.45, 14.65], [-0.01, 2.88, 16.3], [1.42, 4.26, 17.11], [-1.39, 2.92, 28.7], [1.45, 2.92, 29.45], [1.46, 2.93, 26.29], [-1.38, 2.93, 25.76], [-1.37, 2.88, 22.92], [1.47, 2.88, 22.7], [1.48, 2.86, 19.1], [-1.36, 2.86, 19.98]], "relaxed_positions_A": [[0.0, 5.77, 6.55], [-1.42, 4.33, 7.26], [-1.42, 2.89, 8.91], [-0.0, 4.33, 9.76], [-2.84, 2.89, 11.39], [1.42, 1.44, 12.21], [-1.42, 2.89, 13.85], [0.0, 4.33, 14.63], [-2.85, 2.89, 16.29], [1.42, 1.49, 17.13], [0.0, 2.89, 6.55], [1.42, 4.33, 7.26], [1.42, 2.89, 8.91], [-0.0, 1.45, 9.76], [0.0, 2.89, 11.39], [1.42, 4.33, 12.21], [1.42, 2.89, 13.85], [0.0, 1.45, 14.63], [0.0, 2.89, 16.29], [1.42, 4.28, 17.13], [-1.4, 2.89, 28.83], [1.45, 2.89, 29.58], [1.46, 2.9, 26.42], [-1.39, 2.9, 25.89], [-1.37, 2.91, 23.04], [1.47, 2.91, 22.99], [1.44, 2.87, 19.12], [-1.4, 2.87, 20.11]], "largest_force_eV_per_A": 0.049}, "notes_on_the_results": {"warnings": ["In the joined cell, through much of the slab of ThSe, some distances between neighbours have changed by about 0.4 Å beyond any strain, so it may no longer have the structure that is named."]}, "run_times": ["structure search with the learned potential PET-MAD and D3 (28 atoms): 43 s on 16 vCPUs (AMD EPYC).", "r²SCAN+rVV10 relaxation of a slab in our DFT code, 3 runs (8 to 28 atoms): 19 to 87 s each on 16 vCPUs (AMD EPYC, Intel Xeon).", "r²SCAN+rVV10 single point of a slab in our DFT code, 3 runs (8 to 28 atoms): 14 to 39 s each on 16 vCPUs (AMD EPYC)."]}